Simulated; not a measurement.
{"formula": "SnGeO4", "space_group": "Cmmm", "property": "doping limits", "method": {"name": "r²SCAN supercells of the charged native defects, at one k-point, corrected for their size, and set against HSE06's band edges", "program": "VASP 6.6.1, with our DFT code for the band edges and the permittivity, and pydefect 0.10.1 for the correction", "known_error": "Where two crystals' limits differed by 0.75 eV or more, the one with the lower value had reached the higher measured carrier density in 26 of 26 p-type pairs, mostly against three oxides, and 36 of 47 n-type ones, and in wide gaps the limits can be too hopeful by 0.7 eV or more."}, "notes": ["The limits are from vacancies of Sn, Ge and O; interstitial Sn, Ge and O; the antisites O on Ge, O on Sn, Ge on O, Sn on O, Ge on Sn and Sn on Ge. Net charges are in brackets, with any spin. With its electrons paired, each is taken at its usual charges, or, if it has none, at growing charges of both signs, up to one that is too great for it, and beyond 4 only as far as its ions' full charges lead. Unpaired electrons are tried where one of those states has a level for them. A listed state needn't be the defect's stable one anywhere in the gap, and at a high charge may include carriers that the host traps beside it. The supercell has 78 atoms, and its images lie 9.7 Å apart. There, at one mean-value k-point, away from Γ, VASP relaxed 105 defect structures with PBEsol, and then, with r²SCAN, each defect's best at each charge that it held. A relaxation stops, often at its first step in the second functional, once it is predicted to gain under 4 meV more in the first or 8 meV in the second, and that gain is counted. One that runs out of steps may have up to 50 meV left. The size correction (after Kumagai and Oba) uses a static permittivity of 11.7 to 13.8 by axis.", "A limit is the Fermi level at which the first of these native defects costs nothing, and says nothing of whether a dopant dissolves or is shallow.", "The remaining notes are on the crystal's structure and ground state.", "The gap of an oxide of Zn, Cd, In or tetravalent Sn in r²SCAN is often half the real one."], "caution": "Some of these results are doubtful; see the notes after them.", "values": {"host_band_gap_eV": 2.97, "p_type_limit_above_valence_band_eV": 0.93, "n_type_limit_below_conduction_band_eV": -1.8, "growth_for_these_limits": "the best for each doping"}, "structure": {"cell": {"a": 6.428, "b": 6.545, "c": 3.043}, "sites": [["Sn", "2a", 0, 0, 0], ["Ge", "2c", 0.5, 0, 0.5], ["O", "4h", 0.2084, 0, 0.5], ["O", "4i", 0, 0.3166, 0]], "relaxed_in": "r²SCAN", "starting_structure": "a calculated one from the Open Quantum Materials Database"}, "ground_state": {"method": "r²SCAN", "program": "our DFT code", "energy_above_hull_meV_per_atom": 51, "magnetic_order": "none"}, "notes_on_the_results": {"notes": ["Aligned by the mean electrostatic potential, HSE06's valence-band top lies 0.91 eV below r²SCAN's, and its conduction-band bottom 0.23 eV above r²SCAN's, whose gap is 1.82 eV with the supercell's settings. These values leave out spin–orbit coupling, which hardly changes the ground state's gap. The chemical potentials are bounded by the crystal's competing phases, calculated in our DFT code with r²SCAN at 0 K, and by O₂ at 1000 K and 1 bar, with free energies from CODATA and the NIST-JANAF tables. Any lower form of its own formula is ignored. These energies put the crystal 51 meV per atom above its competing phases of other formulas, so it is taken as level with them, which narrows the chemical potentials' range or fixes them. No growth is in equilibrium with so unstable a crystal. Its own atoms' chemical potentials are on average 0.05 eV higher than those that are used, and one element's may be many times that, which could shift a limit either way.", "p-type limit: 0.93 eV, counted from the valence-band top into the gap. With the Fermi level there, the O vacancy (2+) costs nothing. This is with chemical potentials, counted from the elements at 0 K, of −3.41 eV for Sn, −3.25 eV for Ge and −1.10 eV for O, in equilibrium with O₂ gas at 1000 K and 1 bar, solid GeO₂ from the Materials Project and solid SnO₂ from the Materials Project.", "In that growth, with the Fermi level at the valence-band top, the formation energies, in the order in which the donors would pin it, are −1.87 eV for the O vacancy (2+), −2.16 eV for interstitial Ge (4+), −1.44 eV for Ge on O (4+), −1.48 eV for Ge on O (5+, spin 1/2), −1.48 eV for Ge on O (6+), −0.91 eV for Sn on O (4+), −1.02 eV for Sn on O (5+, spin 1/2), −0.84 eV for Sn on O (6+), −0.30 eV for interstitial Sn (4+), 0.76 eV for interstitial Ge (3+, spin 1/2), 1.66 eV for interstitial Sn (3+, spin 1/2), 2.02 eV for Ge on O (3+, spin 1/2), 2.34 eV for Sn on O (3+, spin 1/2), 0.98 eV for the O vacancy (+, spin 1/2), 3.70 eV for interstitial Sn (2+), 3.90 eV for interstitial Ge (2+), 3.90 eV for Ge on O (2+), 4.89 eV for Sn on O (2+), 8.21 eV for O on Ge (2+, spin 1), 10.32 eV for O on Sn (2+), 8.79 eV for O on Ge (+, spin 1/2) and 8.81 eV for O on Sn (+, spin 1/2). Where a defect costs more at a greater charge, by these energies it never takes that charge with the Fermi level in the gap. Around the O vacancy (2+), its 2 nearest Ge (at first 1.94 Å away) move about 0.3 Å outwards, and its nearest Sn (at first 2.07 Å away) moves about 0.25 Å outwards.", "n-type limit: −1.80 eV, counted from the conduction-band bottom into the gap, and so inside the band. Only with the Fermi level there would the Sn vacancy (4−) cost nothing. This is with chemical potentials, counted from the elements at 0 K, of −0.15 eV for Sn, 0.00 eV for Ge and −2.73 eV for O, in equilibrium with elemental Ge, solid GeO₂ from the Materials Project and solid SnO₂ from the Materials Project.", "In that growth, with the Fermi level at the conduction-band bottom, the formation energies, in the order in which the acceptors would pin it, are 7.21 eV for the Sn vacancy (4−), 7.74 eV for the Ge vacancy (4−), 7.87 eV for the Sn vacancy (3−, spin 1/2), 8.35 eV for the Ge vacancy (3−, spin 1/2), 5.74 eV for interstitial O (2−), 12.73 eV for O on Sn (4−), 12.93 eV for O on Ge (4−), 11.97 eV for O on Sn (3−, spin 1/2), 8.24 eV for Ge on O (2−), 12.74 eV for O on Ge (3−, spin 1/2), 5.51 eV for interstitial O (−, spin 1/2), 11.98 eV for O on Sn (2−), 13.01 eV for O on Ge (2−), 12.61 eV for O on Sn (−, spin 1/2) and 13.41 eV for O on Ge (−, spin 1/2). Where a defect costs more at a greater charge, by these energies it never takes that charge with the Fermi level in the gap. Around the Sn vacancy (4−), its 6 nearest O (at first 2.03 to 2.07 Å away) move about 0.05 Å outwards.", "HSE06 often falls short in a gap this wide. DD-RSH-CAM, a hybrid whose exact exchange follows the crystal's screening in r²SCAN, puts the band edges 4.3 eV apart, by our DFT code and without spin–orbit coupling. In oxides that is often 0.5 eV or more too wide. With its edges in place of HSE06's, the same defects would give a p-type limit of 1.98 eV and an n-type limit of −1.55 eV. In our tests on four oxides and nitrides, published n-type limits lay within about 0.2 eV of DD-RSH-CAM's, and three p-type ones between the two hybrids'.", "O on Ge (4+), O on Ge (3+), O on Sn (4+) and O on Sn (3+) are left out, since each doesn't hold that charge here, and takes electrons from the valence band or from distant atoms. O on Ge (6−), O on Ge (5−), O on Sn (6−), O on Sn (5−), Ge on O (4−), Ge on O (−), Ge on O (3−), Ge on Sn (2−), Ge on Sn (−), Sn on O (2−), Sn on O (−), Sn on Ge (2−) and Sn on Ge (−) are left out, since each doesn't hold that charge here, and gives electrons to the conduction band or to distant atoms. Whether a defect holds a charge was tested only in PBEsol or r²SCAN, so a state that is left out might be held with the Fermi level between r²SCAN's band edge and HSE06's. The n-type limit lies beyond r²SCAN's own band edge, so such a state could pin the Fermi level sooner. A hole or an electron in a wide orbital that is made of a band's own states is taken to move with that band's edge from r²SCAN to HSE06. The formation energies above include that change, which is 0.46 eV for interstitial Ge (2+), 0.23 eV for interstitial Ge (3+, spin 1/2) and 1.83 eV for O on Sn (2+). Far inside a band, a charge state that wasn't calculated can form first. So may one that the defect doesn't hold at the band's edge. Such a limit can therefore be too hopeful, by up to about 1 eV."]}, "run_times": {"this_property": ["Our DFT code, r²SCAN single point (6 atoms, 128 k-points): 4 s on 4 vCPUs (Intel Xeon 6975P-C).", "Our DFT code, HSE06 single point (6 atoms, 128 k-points): 8 s on 16 vCPUs (Intel Xeon).", "Our DFT code, r²SCAN single point with band energies (6 atoms, 432 k-points, bands at 4 k-points): 6 s on 4 vCPUs (Intel Xeon 6975P-C).", "Our DFT code, r²SCAN DFPT Γ-point phonons, permittivity and Born charges with their ground state (6 atoms, 216 k-points, further k-points of its own for the field's response): 48 s on 4 vCPUs (Intel Xeon 6975P-C).", "pydefect, finite-size charge corrections, 144 runs: 2 to 6 s each on 4 vCPUs (Intel Xeon), summing to 6.6 min.", "Our DFT code, r²SCAN DFPT permittivity and Born charges with their ground state (6 atoms, 216 k-points, further k-points of its own for the field's response): 43 s on 4 vCPUs (Intel Xeon 6975P-C).", "Our DFT code, RPA@r²SCAN dielectric matrix at one q-point with its ground state (6 atoms, 8 k-points, 575 empty bands, 150 eV screening cutoff): 9 s on 4 vCPUs (Intel Xeon).", "Our DFT code, DD-RSH-CAM single point (6 atoms, 128 k-points): 10 s on 16 vCPUs (AMD EPYC).", "Its runs, timed or not, include those on the perfect crystal, and any on an element, but not those behind its hull of competing phases."]}}